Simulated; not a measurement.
{"formula": "Ba2ErBiO6", "space_group": "C2/m", "property": "Bader charges", "method": {"name": "r²SCAN, with Bader's analysis of the density", "program": "our DFT code", "known_error": "In our tests on ten compounds of lanthanides with 4f in the core, our DFT code's charge on the lanthanide was 0.03 to 0.08 e higher than VASP's, and no other element's differed by more."}, "notes": ["A Bader charge is not an oxidation state: in a salt it's usually smaller, and in an alloy it also counts how the atoms share the space.", "Our own script averages the atoms' charges, and gives any maximum of the density on a bond between two like atoms of a non-metal or metalloid to those atoms.", "The values leave out spin–orbit coupling.", "The remaining notes are on the crystal's structure and ground state.", "Er is calculated as trivalent, with its 4f electrons held in the core, so their moment and levels are left out. Its PAW file is pslibrary's, regenerated with an added f projector that was set by agreement with VASP.", "The gap in r²SCAN is usually too narrow, but the 4f levels that are left out, above all Pr's and Tb's, can really lie inside a wide gap, and make the real one narrower still.", "The ground state's values with spin–orbit coupling are our DFT code's without it, plus the changes that VASP finds in r²SCAN, since our DFT code can't add it with our PAW files that hold 4f electrons in the core."], "structure": {"cell": {"a": 10.467, "b": 6.043, "c": 6.07, "beta": 125.38}, "sites": [["Ba", "4i", 0.2496, 0, 0.7478], ["Er", "2a", 0, 0, 0], ["Bi", "2d", 0, 0.5, 0.5], ["O", "4i", 0.2562, 0, 0.2102], ["O", "8j", 0.024, 0.2554, 0.2807]], "relaxed_in": "r²SCAN", "starting_structure": "a calculated one, made by putting other elements into a structure from the Materials Project or the Crystallography Open Database and relaxing it with the learned potential PET-OMat"}, "values": {"mean_charges_e": {"Ba": 1.59, "Er": 2.18, "Bi": 2.61, "O": -1.33}, "mean_basin_volumes_Å3": {"Ba": 23.3, "Er": 12.1, "Bi": 12.0, "O": 14.3}}, "ground_state": {"method": "r²SCAN", "program": "our DFT code", "energy_above_hull_meV_per_atom": 0, "magnetic_order_without_4f_moments": "none"}, "run_times": {"this_property": ["Our DFT code, r²SCAN single point with Bader charges (10 atoms, 6×6×6 k-mesh): 34 s on 4 vCPUs (Intel Xeon)."]}}